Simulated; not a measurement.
{"material": "amorphous SiO₂/largely crystalline HfO₂ with an oxide layer of 50% Ba and 50% Sr", "family": "dipole layers between amorphous silica and largely crystalline hafnia", "design": {"dopant": "Ba", "codopant": "Sr", "share": 50}, "added_cations_1e14_per_cm2": {"Ba": 3.63, "Sr": 3.63}, "method": "Learned potentials made this structure. NEP89 quenched the two films, and PET-MAD relaxed them, and then, with every mass set to 25 u, melted the middle of the stack at 5000 K, held it at 3200 K for 4.5 ps, cooled it to 1400 K in 9 ps and then to 100 K, and relaxed it. r²SCAN at 500 eV (PAW, Γ point, dipole correction) then relaxed it for up to 12 steps, towards 0.12 eV/Å. Atoms tagged 0 stayed where the potentials put them, and those tagged 2 moved as one body. The undoped stacks' and crystalline oxides' values were calculated beforehand in the DFT code, with the same PAW files. A threshold shift is the vacuum step of a blank, which is the same stack with a layer of HfO₂, less this stack's.", "check_against_measurements": "This method missed its check: for six elements, differences between mean shifts were 0.32 V off, where 0.25 was allowed and predicting no change gives 0.44. That supports a large change's direction, and not its size. The other quantities are unchecked. No measured shift was compared for Ba. Measured with Sr alone, in other stacks: the most negative of five caps of unknown dose (Kirsch et al., Applied Physics Letters, 2008), whose shifts were 0.25 to 0.6 V in size (Sivasubramani et al., VLSI Symposium 2007).", "limits": "There is no silicon channel, gate metal or fixed charge, and the layer was put at the interface by hand. The potentials have no explicit long-range electrostatics. PET-MAD's energies favour large dipoles more than r²SCAN's do, so it probably exaggerates differences between layers. The slab's free faces can set its gap. The melt's height is fixed by an assumed volume for each oxide, which the added thickness mostly repeats.", "note": "This is one small glass. Its step scatters from glass to glass by 0.6 to 1.2 V, depending on the layer, so only the mean of many is a prediction. A state's shares are as the DFT code divides it among the atoms, and another division would give other shares.", "zero_of_the_shifts": "The blank only adds HfO₂ to HfO₂, which should shift nothing, yet its vacuum step lies 0.26 ± 0.05 V from that of the stack with no layer, for an unknown cause. So the zero of these shifts is unsure by about that much, and those from the blank were mostly more negative than the measured ones.", "threshold_shift_of_all_cells_V": {"mean": -1.174, "standard_error": 0.09, "cells": 127, "mean_from_the_stack_with_no_layer": -0.912}, "r2SCAN": {"vacuum_step_hafnia_less_silica_eV": -0.339, "slab_gap_eV": 4.16, "highest_filled_state_shares": {"O": 0.93, "Si": 0.0, "Hf": 0.03, "Sr": 0.03, "Ba": 0.01}, "lowest_empty_state_shares": {"O": 0.67, "Si": 0.25, "Hf": 0.01, "Sr": 0.02, "Ba": 0.05}, "threshold_shift_V": -1.269, "largest_force_left_eV_per_angstrom": 0.096, "dopants": {"Ba": {"effective_coordination_number": 5.75, "oxygen_bond_angstrom": 2.727, "share_of_its_oxygens_on_Si": 0.38, "share_of_its_oxygens_on_Hf": 0.71}, "Sr": {"effective_coordination_number": 5.09, "oxygen_bond_angstrom": 2.488, "share_of_its_oxygens_on_Si": 0.5, "share_of_its_oxygens_on_Hf": 0.56}}, "Si_O_Si_bridges": 43, "oxygens_on_one_Si": 10, "O_O_bonds": 0}, "structure_from_the_learned_potentials": {"cell_angstrom": [10.5, 10.5, 29.0], "elements": "O O O Si O Si O Si O O O Si Si O Si O Si O O Si O O O Si Si O O O Si Si O Si O Si O Si O Si O Si O O Si O Si O O O O Si O O O O O O O O O O Si O Si O Si O O O O O Si O Hf Hf O Hf O O O O O O Hf O Hf Hf O Hf O Hf O O O O O Hf Hf Hf O O Hf O Hf O O O O Hf Hf O O O Hf O O O Hf O O Hf O O O Hf O O O O O O Hf O Hf O O O Hf O O Hf O O Hf O O O Sr Ba O O O O O Ba Sr Sr Sr Ba O Ba", "tags": "1110100110100011111010010000001110010101011001001011010100111100100011102221121221221211112211121112121211212121221211222122212121112122121212211111111111111111", "positions_angstrom": [[2.814, 5.811, 9.911], [3.381, 0.991, 11.945], [4.434, 0.301, 9.664], [3.048, 6.274, 8.367], [7.496, 7.806, 11.785], [3.704, 4.766, 5.902], [3.866, 1.414, 7.412], [4.787, 0.532, 11.221], [1.306, 5.939, 13.925], [5.513, 8.206, 5.287], [5.977, 6.361, 9.953], [8.765, 9.824, 6.22], [5.03, 0.634, 8.229], [2.208, 0.648, 5.463], [1.796, 0.767, 11.525], [5.346, 9.594, 11.808], [5.685, 7.494, 8.86], [10.373, 8.612, 14.134], [8.365, 1.708, 9.799], [8.962, 6.721, 6.411], [7.856, 6.855, 14.203], [8.94, 5.704, 7.691], [10.147, 10.12, 5.376], [2.576, 4.892, 13.785], [7.987, 1.631, 8.206], [7.657, 6.452, 5.44], [0.04, 3.918, 8.848], [5.44, 9.821, 7.338], [5.764, 9.775, 5.731], [8.961, 4.293, 8.487], [0.935, 2.153, 11.128], [6.762, 9.08, 11.128], [0.746, 1.504, 8.635], [3.611, 1.467, 5.812], [2.461, 5.691, 5.299], [7.91, 6.475, 12.608], [8.666, 0.412, 7.41], [7.685, 1.384, 11.275], [1.766, 6.825, 7.546], [0.675, 10.384, 8.938], [6.324, 6.992, 7.485], [7.793, 4.465, 9.718], [3.353, 4.431, 10.635], [6.371, 1.542, 8.279], [6.106, 6.777, 5.879], [7.842, 10.242, 11.37], [8.414, 3.063, 7.557], [5.112, 5.533, 5.476], [1.787, 10.271, 10.238], [1.471, 6.856, 5.937], [6.397, 8.778, 9.567], [9.962, 9.588, 9.519], [4.819, 0.511, 5.135], [3.808, 5.719, 14.376], [8.879, 8.308, 6.816], [6.016, 1.581, 11.319], [3.632, 4.993, 7.522], [3.628, 3.132, 5.49], [0.941, 0.163, 12.762], [2.565, 3.324, 9.704], [0.509, 10.115, 14.37], [9.461, 6.108, 12.449], [1.202, 9.896, 5.882], [1.726, 8.403, 5.402], [6.446, 4.96, 10.55], [1.096, 9.805, 7.486], [4.09, 7.516, 8.566], [7.354, 10.024, 5.403], [6.889, 5.274, 12.124], [2.83, 4.497, 12.162], [1.033, 2.783, 9.555], [10.402, 6.494, 5.669], [4.106, 9.305, 23.431], [9.362, 9.3, 23.443], [5.252, 0.552, 23.865], [3.092, 9.305, 19.683], [10.125, 6.996, 16.536], [0.326, 2.3, 22.046], [6.068, 3.689, 16.315], [5.578, 5.804, 22.046], [5.248, 4.054, 23.86], [4.165, 7.574, 19.913], [4.102, 5.801, 23.43], [8.108, 2.3, 21.86], [5.757, 0.444, 18.418], [1.443, 0.552, 22.328], [4.513, 5.489, 18.536], [0.387, 7.72, 18.277], [1.883, 1.841, 17.949], [9.972, 6.338, 14.607], [0.329, 9.301, 22.048], [8.104, 5.803, 21.859], [1.647, 0.534, 20.175], [9.629, 1.981, 17.916], [6.897, 4.05, 20.201], [1.438, 7.55, 22.324], [5.891, 3.984, 18.221], [2.951, 2.146, 19.649], [6.952, 7.537, 20.232], [2.812, 0.556, 23.803], [0.365, 0.507, 18.489], [0.005, 7.546, 23.858], [2.891, 5.953, 19.674], [5.248, 7.552, 23.861], [1.839, 6.284, 17.978], [6.984, 0.446, 20.168], [8.066, 0.552, 23.821], [5.662, 7.477, 18.451], [4.103, 2.301, 23.432], [4.202, 0.515, 19.912], [2.851, 5.798, 21.841], [9.602, 9.42, 18.016], [1.44, 4.05, 22.325], [2.857, 9.312, 21.843], [4.988, 4.165, 10.568], [5.583, 9.305, 22.051], [8.484, 2.334, 19.693], [7.071, 2.228, 18.32], [2.809, 4.053, 23.799], [9.36, 2.297, 23.442], [0.323, 5.799, 22.042], [9.54, 4.478, 15.094], [8.063, 7.552, 23.816], [6.694, 4.052, 22.342], [0.005, 4.049, 23.86], [9.434, 4.165, 19.498], [2.856, 2.299, 21.842], [1.611, 7.602, 20.183], [2.809, 7.554, 23.793], [9.525, 0.539, 20.037], [8.326, 9.29, 19.759], [4.479, 2.504, 18.38], [9.358, 5.798, 23.442], [4.419, 9.29, 18.096], [8.062, 4.051, 23.816], [8.112, 9.309, 21.86], [8.227, 5.725, 19.796], [0.01, 0.549, 23.863], [9.44, 7.385, 19.62], [6.698, 0.553, 22.345], [6.971, 9.173, 18.29], [5.582, 2.302, 22.052], [6.693, 7.553, 22.343], [7.098, 5.818, 18.158], [1.932, 10.12, 15.143], [1.678, 9.3, 18.139], [6.002, 5.584, 15.047], [0.103, 8.206, 11.371], [9.923, 0.694, 14.925], [8.338, 2.183, 12.455], [6.115, 0.51, 16.435], [2.181, 3.505, 14.538], [5.646, 7.487, 16.457], [3.576, 1.648, 15.764], [7.938, 2.103, 15.979], [7.781, 8.891, 16.018], [10.358, 2.821, 13.408], [0.557, 4.074, 17.249], [2.149, 4.041, 20.035], [3.063, 7.888, 15.866]]}, "structure_after_r2SCAN": {"cell_angstrom": [10.5, 10.5, 29.0], "elements": "O O O Si O Si O Si O O O Si Si O Si O Si O O Si O O O Si Si O O O Si Si O Si O Si O Si O Si O Si O O Si O Si O O O O Si O O O O O O O O O O Si O Si O Si O O O O O Si O Hf Hf O Hf O O O O O O Hf O Hf Hf O Hf O Hf O O O O O Hf Hf Hf O O Hf O Hf O O O O Hf Hf O O O Hf O O O Hf O O Hf O O O Hf O O O O O O Hf O Hf O O O Hf O O Hf O O Hf O O O Sr Ba O O O O O Ba Sr Sr Sr Ba O Ba", "tags": "1110100110100011111010010000001110010101011001001011010100111100100011102221121221221211112211121112121211212121221211222122212121112122121212211111111111111111", "positions_angstrom": [[2.81, 5.713, 9.877], [3.387, 0.94, 11.91], [4.476, 0.276, 9.662], [3.048, 6.274, 8.367], [7.275, 7.722, 11.866], [3.704, 4.766, 5.902], [3.866, 1.414, 7.412], [4.801, 0.5, 11.218], [1.396, 5.588, 13.403], [5.513, 8.206, 5.287], [5.938, 6.302, 9.917], [8.765, 9.824, 6.22], [5.03, 0.634, 8.229], [2.208, 0.648, 5.463], [1.849, 0.676, 11.376], [5.309, 9.556, 11.81], [5.684, 7.47, 8.861], [10.604, 8.215, 13.702], [8.342, 1.682, 9.818], [8.962, 6.721, 6.411], [8.035, 6.506, 13.992], [8.94, 5.704, 7.691], [10.147, 10.12, 5.376], [2.65, 4.533, 13.501], [7.987, 1.631, 8.206], [7.657, 6.452, 5.44], [0.04, 3.918, 8.848], [5.44, 9.821, 7.338], [5.764, 9.775, 5.731], [8.961, 4.293, 8.487], [1.0, 2.078, 11.019], [6.724, 9.02, 11.138], [0.549, 1.444, 8.599], [3.611, 1.467, 5.812], [2.461, 5.691, 5.299], [7.942, 6.345, 12.378], [8.666, 0.412, 7.41], [7.675, 1.307, 11.289], [1.766, 6.825, 7.546], [0.642, 10.321, 8.934], [6.324, 6.992, 7.485], [7.795, 4.434, 9.656], [3.391, 4.236, 10.403], [6.371, 1.542, 8.279], [6.106, 6.777, 5.879], [7.803, 10.174, 11.349], [8.414, 3.063, 7.557], [5.112, 5.533, 5.476], [1.916, 10.283, 10.036], [1.471, 6.856, 5.937], [6.393, 8.738, 9.567], [10.056, 9.423, 9.604], [4.819, 0.511, 5.135], [3.89, 5.332, 14.098], [8.879, 8.308, 6.816], [6.013, 1.554, 11.358], [3.632, 4.993, 7.522], [3.628, 3.132, 5.49], [0.971, -0.043, 12.506], [2.556, 3.207, 9.434], [0.622, 9.726, 14.051], [9.448, 6.036, 11.966], [1.202, 9.896, 5.882], [1.726, 8.403, 5.402], [6.417, 4.868, 10.421], [1.096, 9.805, 7.486], [4.09, 7.516, 8.566], [7.354, 10.024, 5.403], [6.87, 5.132, 11.984], [2.967, 4.081, 11.924], [1.002, 2.713, 9.456], [10.402, 6.494, 5.669], [4.262, 8.73, 22.903], [9.519, 8.725, 22.915], [5.408, -0.023, 23.337], [3.24, 8.758, 19.178], [10.373, 6.487, 16.085], [0.482, 1.725, 21.519], [6.068, 3.115, 15.791], [5.734, 5.229, 21.518], [5.405, 3.48, 23.332], [4.313, 7.023, 19.4], [4.258, 5.227, 22.903], [8.264, 1.725, 21.332], [5.887, -0.088, 17.944], [1.6, -0.023, 21.801], [4.681, 4.925, 18.054], [0.578, 7.186, 17.829], [2.032, 1.31, 17.432], [10.094, 5.945, 14.219], [0.485, 8.727, 21.52], [8.26, 5.229, 21.332], [1.792, -0.024, 19.644], [9.764, 1.452, 17.407], [7.038, 3.485, 19.671], [1.594, 6.976, 21.797], [6.031, 3.429, 17.716], [3.078, 1.591, 19.138], [7.097, 6.958, 19.698], [2.968, -0.018, 23.276], [0.505, -0.025, 17.944], [0.162, 6.972, 23.33], [3.06, 5.391, 19.16], [5.404, 6.978, 23.334], [2.036, 5.756, 17.477], [7.142, -0.09, 19.647], [8.223, -0.022, 23.294], [5.814, 6.924, 17.957], [4.259, 1.727, 22.905], [4.35, -0.035, 19.408], [3.007, 5.224, 21.314], [9.768, 8.858, 17.524], [1.596, 3.475, 21.798], [3.013, 8.738, 21.315], [5.018, 4.018, 10.26], [5.74, 8.73, 21.524], [8.626, 1.771, 19.167], [7.211, 1.68, 17.781], [2.965, 3.478, 23.271], [9.516, 1.723, 22.915], [0.48, 5.224, 21.515], [9.642, 4.108, 14.681], [8.219, 6.978, 23.288], [6.85, 3.478, 21.814], [0.161, 3.474, 23.333], [9.578, 3.611, 19.007], [3.012, 1.725, 21.314], [1.764, 7.046, 19.671], [2.965, 6.979, 23.266], [9.679, -0.016, 19.509], [8.495, 8.735, 19.238], [4.626, 1.957, 17.904], [9.514, 5.223, 22.914], [4.574, 8.74, 17.611], [8.218, 3.476, 23.288], [8.268, 8.735, 21.333], [8.365, 5.165, 19.27], [0.166, -0.026, 23.335], [9.579, 6.816, 19.111], [6.854, -0.022, 21.818], [7.116, 8.645, 17.796], [5.739, 1.727, 21.524], [6.849, 6.978, 21.815], [7.25, 5.23, 17.606], [2.057, 9.794, 14.774], [1.847, 8.761, 17.627], [6.146, 5.093, 14.627], [0.628, 7.754, 11.13], [9.962, 0.184, 14.649], [8.301, 2.026, 12.536], [6.203, -0.022, 15.933], [2.206, 3.187, 14.289], [5.791, 7.0, 15.975], [3.795, 1.3, 15.319], [7.976, 1.621, 15.42], [7.832, 8.53, 15.522], [10.491, 2.38, 13.288], [0.706, 3.574, 16.829], [2.285, 3.482, 19.504], [3.26, 7.552, 15.434]]}, "run_times": ["melt and quench of 2 cells with the learned potential PET-MAD, 64 runs (160 atoms): 2,020 to 5,320 s each on 4 vCPUs (AMD EPYC, Intel Xeon).", "r²SCAN relaxation, 127 runs (160 atoms): 115 to 1,219 s each on 16 vCPUs (AMD EPYC, Intel Xeon).", "HSE06 single point, 4 runs (160 atoms): 393 to 486 s each on 16 vCPUs (AMD EPYC)."]}